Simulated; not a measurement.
{"formula": "LuNi2", "space_group": "Fd-3m", "property": "electric field gradients and quadrupole couplings", "method": {"name": "r²SCAN", "program": "our DFT code", "known_error": "In our tests on 74 crystals, 83 quadrupole couplings of various elements lay typically 10% from the measured ones, and within 25% four times in five, though small ones can be far off."}, "notes": ["The gradients are for atoms at rest. Vzz is the tensor's principal value of largest size. A coupling is the size of eQVzz/h, for the isotope's tabulated quadrupole moment Q (Stone, IAEA, INDC(NDS)-0833, 2021).", "Spin–orbit coupling is left out, which can move the gradients at and beside Lu. In our tests it moved some heavy elements' by next to nothing, and Bi's in Bi₂Se₃ by over half.", "The gradient at Ni is less sure than the known error says. In our repeats of gradients over 0.3 × 10²¹ V/m² that passed our other checks, our DFT code's and VASP's sizes differed by over a quarter at 17 of 48 sites of Ni and 12 of 44 of Ir, against 4% of all others."], "caution": "The crystal's structure or ground state is in some doubt; see the notes after the results.", "structure": {"origin_choice": 2, "cell": {"a": 7.002}, "sites": [["Lu", "8a", 0.125, 0.125, 0.125], ["Ni", "16d", 0.5, 0.5, 0.5]], "relaxed_in": "r²SCAN", "starting_structure": "a measured one from the Crystallography Open Database"}, "values": {"sites": {"Lu": {"Vzz_1e21_V_per_m2": 0.0}, "Ni": {"Vzz_1e21_V_per_m2": -3.81, "asymmetry": 0.0, "Vzz_axis": "along ⟨111⟩", "isotope": "61Ni", "quadrupole_coupling_size_MHz": 14.9, "highest_NQR_line_MHz": 7.46}}}, "ground_state": {"method": "r²SCAN", "program": "our DFT code", "energy_above_hull_meV_per_atom": 0, "magnetic_order": "none"}, "notes_on_the_results": {"notes": ["Among the atoms of Ni, Vzz lies along 4 different directions.", "By Löwdin's projections, Ni's d orbitals hold 8.84 electrons, and dxy + dx²−y² − (dxz + dyz)/2 − dz² is +0.04, with z along the axis of Vzz. These counts move charge from anions to cations, so they compare only between sites with like neighbours, and to about 0.03 electron. A positive imbalance makes Vzz more positive, but uneven p orbitals, which aren't counted, often outweigh it.", "The remaining notes are on the crystal's structure and ground state.", "Learned potentials relaxed some other structures of this formula and put them higher, and DFT didn't calculate them, so one may still be lower."]}, "run_times": {"this_property": ["Our DFT code, r²SCAN single point with electric field gradients, 2 runs (6 atoms): 11 s (13×13×13 k-mesh) and 19 s (17×17×17 k-mesh) on 4 vCPUs (AMD EPYC).", "Our DFT code, r²SCAN single point (6 atoms, 1,024 k-points): 10 s on 4 vCPUs (AMD EPYC).", "Together these used 2.7 vCPU-minutes."]}}